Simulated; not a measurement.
{"formula": "Rb2Sr2(CO3)3", "space_group": "I2_13", "property": "Bader charges", "method": {"name": "r²SCAN, with Bader's analysis of the density", "program": "our DFT code", "known_error": "In our tests on over 100 crystals, our DFT code's and VASP's mean charges of an element differed by 0.01 e in the median, and by about 0.3 e at most, in perchlorates, where our DFT code's match a calculation with all the electrons."}, "notes": ["A Bader charge is not an oxidation state: in a salt it's usually smaller, and in an alloy it also counts how the atoms share the space.", "Our own script averages the atoms' charges, and gives any maximum of the density on a bond between two like atoms of a non-metal or metalloid to those atoms.", "The remaining notes are on the crystal's structure and ground state.", "The gap in r²SCAN is typically 20 to 30% too narrow, by our tests."], "values": {"mean_charges_e": {"Rb": 0.89, "Sr": 1.69, "C": 2.32, "O": -1.34}, "mean_basin_volumes_Å3": {"Rb": 25.2, "Sr": 16.9, "C": 3.1, "O": 16.0}}, "structure": {"cell": {"a": 9.836}, "sites": [["Rb", "8a", 0.3106, 0.3106, 0.3106], ["Sr", "8a", 0.0404, 0.0404, 0.0404], ["C", "12b", 0.3413, 0, 0.25], ["O", "12b", 0.4732, 0, 0.25], ["O", "24c", 0.0193, 0.362, 0.2772]], "relaxed_in": "r²SCAN", "starting_structure": "a calculated one from the Materials Project"}, "ground_state": {"method": "r²SCAN", "program": "our DFT code", "energy_above_hull_meV_per_atom": 1, "magnetic_order": "none"}, "run_times": {"this_property": ["Our DFT code, r²SCAN single point with Bader charges (32 atoms, 5×5×5 k-mesh): 16 s on 16 vCPUs (AMD EPYC)."]}}